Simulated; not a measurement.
{"series": "Br*, on the clean faces of conductors", "what_changes": "the face", "about": "These values are gathered from the members' own records, and the series may have further members that aren't given here. A pair of members is compared in the methods that have both. The methods disagree on it if two put it in opposite orders, each by more than any stated margin, and it's otherwise too close to tell if one is within that margin. Signs are counted likewise. A percentage is null where the mean size is within the margin. Agreement between methods doesn't show that they're right.", "quantities": [{"quantity": "the energy of Br(g) → Br*, in eV", "methods_and_checks": ["Plane-wave PAW DFT. rev-vdW-DF2 made the structures and vibrations, from starts that learned potentials proposed, and r²SCAN+rVV10, optB88-vdW and RPBE are single points on those structures. optB88-vdW is close kin to rev-vdW-DF2, so their agreement shows little, and RPBE has no dispersion, so it binds large fragments too weakly. A star marks what is adsorbed. Each fragment is alone in its cell on a clean face, where a film that grows is crowded and rough. Energies are electronic, with no zero-point energy unless they say so. Against 9 binding energies of H, O and small molecules on Ru, Rh and Ir, derived from measurements, the mean absolute error was 0.33 eV (29% of the mean size) in rev-vdW-DF2, 0.49 (43%) in r²SCAN+rVV10, 0.33 (29%) in optB88-vdW and 0.29 (25%) in RPBE. In rev-vdW-DF2, all of them were too strong. RPBE's error is mostly that of NH₃ and two alkanes, which it binds too weakly or not at all. In rev-vdW-DF2, 7 differences between them of over 0.2 eV (0.61 on average) were 25% off, and 100% had the right sign. So rev-vdW-DF2 missed our pass mark (0.2 eV and 25%, with differences under 50% off and 85% right in sign). Trends between faces are barely tested. No measured case had a halogen, a precursor or a large ligand, or was on Mo or a compound."], "members": [{"member": "Al₃Sc(111)", "rev-vdW-DF2": -3.55, "r²SCAN+rVV10": -3.62, "optB88-vdW": -3.55, "RPBE": -3.03}, {"member": "Al₃Ta(110)", "rev-vdW-DF2": -3.42, "r²SCAN+rVV10": -3.46, "optB88-vdW": -3.43, "RPBE": -3.04}, {"member": "Al₃Ti(110)", "rev-vdW-DF2": -3.22, "r²SCAN+rVV10": -3.28, "optB88-vdW": -3.23, "RPBE": -2.84}, {"member": "C49-TiSi₂(021)", "rev-vdW-DF2": -3.29, "r²SCAN+rVV10": -3.4, "optB88-vdW": -3.25, "RPBE": -2.72}, {"member": "C54-TiSi₂(111)", "rev-vdW-DF2": -2.87, "r²SCAN+rVV10": -2.9, "optB88-vdW": -2.84, "RPBE": -2.41}, {"member": "C54-TiSi₂(131)", "rev-vdW-DF2": -3.78, "r²SCAN+rVV10": -3.86, "optB88-vdW": -3.81, "RPBE": -3.31}, {"member": "D0₂₃-ZrAl₃(110)", "rev-vdW-DF2": -3.62, "r²SCAN+rVV10": -3.71, "optB88-vdW": -3.62, "RPBE": -3.22}, {"member": "HfN(100)", "rev-vdW-DF2": -4.26, "r²SCAN+rVV10": -4.61, "optB88-vdW": -4.35, "RPBE": -3.93}, {"member": "HfSi(210)", "rev-vdW-DF2": -3.51, "r²SCAN+rVV10": -3.6, "optB88-vdW": -3.55, "RPBE": -3.09}, {"member": "Mo(110)", "rev-vdW-DF2": -4.06, "r²SCAN+rVV10": -4.24, "optB88-vdW": -4.02, "RPBE": -3.45}, {"member": "Mo(111)", "rev-vdW-DF2": -4.07, "r²SCAN+rVV10": -4.31, "optB88-vdW": -4.06, "RPBE": -3.54}, {"member": "Mo(321)", "rev-vdW-DF2": -4.24, "r²SCAN+rVV10": -4.47, "optB88-vdW": -4.24, "RPBE": -3.8}, {"member": "Mo₃Si(110)", "rev-vdW-DF2": -2.94, "r²SCAN+rVV10": -2.97, "optB88-vdW": -2.93, "RPBE": -2.44}, {"member": "Mo₅Si₃(110)", "rev-vdW-DF2": -3.48, "r²SCAN+rVV10": -3.56, "optB88-vdW": -3.47, "RPBE": -2.9}, {"member": "NbSi₂(10-12)", "rev-vdW-DF2": -3.26, "r²SCAN+rVV10": -3.37, "optB88-vdW": -3.22, "RPBE": -2.73}, {"member": "ScSi(010)", "rev-vdW-DF2": -4.36, "r²SCAN+rVV10": -4.53, "optB88-vdW": -4.42, "RPBE": -3.98}, {"member": "TaSi₂(10-12)", "rev-vdW-DF2": -3.16, "r²SCAN+rVV10": -3.28, "optB88-vdW": -3.12, "RPBE": -2.62}, {"member": "TiN(100)", "rev-vdW-DF2": -3.48, "r²SCAN+rVV10": -3.76, "optB88-vdW": -3.55, "RPBE": -3.1}, {"member": "TiSi(210)", "rev-vdW-DF2": -3.24, "r²SCAN+rVV10": -3.28, "optB88-vdW": -3.27, "RPBE": -2.78}, {"member": "W(110)", "rev-vdW-DF2": -3.9, "r²SCAN+rVV10": -4.12, "optB88-vdW": -3.84, "RPBE": -3.3}, {"member": "ZrSi₂(021)", "rev-vdW-DF2": -3.48, "r²SCAN+rVV10": -3.6, "optB88-vdW": -3.44, "RPBE": -2.93}, {"member": "hexagonal MoSi₂(10-11)", "note": "It moves an atom of the slab by 0.8 Å, so it doesn't simply lie on the face as that was cut.", "rev-vdW-DF2": -3.13, "r²SCAN+rVV10": -3.28, "optB88-vdW": -3.12, "RPBE": -2.53}, {"member": "tetragonal MoSi₂(110)", "rev-vdW-DF2": -3.31, "r²SCAN+rVV10": -3.35, "optB88-vdW": -3.31, "RPBE": -2.8}, {"member": "tetragonal MoSi₂(112)", "rev-vdW-DF2": -3.25, "r²SCAN+rVV10": -3.37, "optB88-vdW": -3.26, "RPBE": -2.89}, {"member": "tetragonal WSi₂(112)", "rev-vdW-DF2": -3.29, "r²SCAN+rVV10": -3.42, "optB88-vdW": -3.29, "RPBE": -2.93}, {"member": "β-Mo₂N(001)", "rev-vdW-DF2": -3.98, "r²SCAN+rVV10": -4.15, "optB88-vdW": -3.96, "RPBE": -3.29}, {"member": "γ-TiAl(110)", "rev-vdW-DF2": -3.12, "r²SCAN+rVV10": -3.16, "optB88-vdW": -3.13, "RPBE": -2.73}, {"member": "ε-TaN(10-11)", "rev-vdW-DF2": -4.3, "r²SCAN+rVV10": -4.51, "optB88-vdW": -4.32, "RPBE": -3.75}], "agreement": {"margin": 0.05, "all methods but RPBE": {"on_each_member's_sign": {"agree": 28, "disagree": 0}, "on_each_pair's_order": {"agree": 331, "disagree": 2, "too_close_to_tell": 45}}, "all methods": {"on_each_member's_sign": {"agree": 28, "disagree": 0}, "on_each_pair's_order": {"agree": 319, "disagree": 10, "too_close_to_tell": 49}}, "r²SCAN+rVV10 against rev-vdW-DF2": {"on_each_member's_sign": {"agree": 28, "disagree": 0}, "on_each_pair's_order": {"agree": 336, "disagree": 2, "too_close_to_tell": 40}, "mean_difference": -0.129, "mean_absolute_difference_as_percent_of_the_mean_size": 3.6, "mean_absolute_difference_in_changes_between_members_as_percent_of_their_mean_size": 18.7}, "optB88-vdW against rev-vdW-DF2": {"on_each_member's_sign": {"agree": 28, "disagree": 0}, "on_each_pair's_order": {"agree": 342, "disagree": 0, "too_close_to_tell": 36}, "mean_difference": -0.00107, "mean_absolute_difference_as_percent_of_the_mean_size": 0.7, "mean_absolute_difference_in_changes_between_members_as_percent_of_their_mean_size": 8.1}, "RPBE against rev-vdW-DF2": {"on_each_member's_sign": {"agree": 28, "disagree": 0}, "on_each_pair's_order": {"agree": 327, "disagree": 5, "too_close_to_tell": 46}, "mean_difference": 0.482, "mean_absolute_difference_as_percent_of_the_mean_size": 13.5, "mean_absolute_difference_in_changes_between_members_as_percent_of_their_mean_size": 22.2}}}]}